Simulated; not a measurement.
{"series": "GaN with n Ca on cation sites and n Ti on cation sites, in a cell of 48 formula units, as a film at -2% strain", "what_changes": "the number n", "about": "These values are gathered from the members' own records, and the series may have further members that aren't given here. A pair of members is compared in the methods that have both. The methods disagree on it if two put it in opposite orders, each by more than any stated margin, and it's otherwise too close to tell if one is within that margin. Signs are counted likewise. A percentage is null where the mean size is within the margin. Agreement between methods doesn't show that they're right.", "quantities": [{"quantity": "the wurtzite phase's gap, in eV", "methods_and_checks": ["DFT, from structures that the learned potential PET-MAD proposed. Each semilocal functional has its own relaxations, and any other method is a single point on those of r²SCAN+rVV10. A film is a bulk cell, strained from its own composition's stress-free wurtzite phase. The gap counts a defect's level. The nearest checks against measurements follow. The HSE06 gap, against AlScN, AlBN, AlYN and ZnMgO films: 12% off on 13 values (mark 10%); the changes are 39% off; 7 of 8 go the right way. This missed our marks."], "members": [{"member": "n = 0 (Ga48N48)", "r²SCAN+rVV10": 2.44, "r²SCAN": 2.43, "PBEsol": 1.95, "LDA": 2.18, "HSE06": 3.35, "G₀W₀@r²SCAN": 3.72}, {"member": "n = 4 (Ga40Ca4Ti4N48)", "r²SCAN+rVV10": 2.01, "r²SCAN": 2.01, "PBEsol": 1.72, "LDA": 1.69, "HSE06": 2.94}, {"member": "n = 8 (Ga32Ca8Ti8N48)", "r²SCAN+rVV10": 1.71, "r²SCAN": 1.72, "PBEsol": 1.44, "LDA": 1.4, "HSE06": 2.57}], "agreement": {"margin": 0.03, "all methods": {"on_each_member's_sign": {"agree": 3, "disagree": 0}, "on_each_pair's_order": {"agree": 3, "disagree": 0}}, "r²SCAN against r²SCAN+rVV10": {"on_each_member's_sign": {"agree": 3, "disagree": 0}, "on_each_pair's_order": {"agree": 3, "disagree": 0}, "mean_difference": 0.0, "mean_absolute_difference_as_percent_of_the_mean_size": 0.3, "mean_absolute_difference_in_changes_between_members_as_percent_of_their_mean_size": 2.7}, "PBEsol against r²SCAN+rVV10": {"on_each_member's_sign": {"agree": 3, "disagree": 0}, "on_each_pair's_order": {"agree": 3, "disagree": 0}, "mean_difference": -0.35, "mean_absolute_difference_as_percent_of_the_mean_size": 17.0, "mean_absolute_difference_in_changes_between_members_as_percent_of_their_mean_size": 30.1}, "LDA against r²SCAN+rVV10": {"on_each_member's_sign": {"agree": 3, "disagree": 0}, "on_each_pair's_order": {"agree": 3, "disagree": 0}, "mean_difference": -0.297, "mean_absolute_difference_as_percent_of_the_mean_size": 14.4, "mean_absolute_difference_in_changes_between_members_as_percent_of_their_mean_size": 8.2}, "HSE06 against r²SCAN+rVV10": {"on_each_member's_sign": {"agree": 3, "disagree": 0}, "on_each_pair's_order": {"agree": 3, "disagree": 0}, "mean_difference": 0.9, "mean_absolute_difference_as_percent_of_the_mean_size": 43.8, "mean_absolute_difference_in_changes_between_members_as_percent_of_their_mean_size": 9.6}}}, {"quantity": "the barrier to uniform reversal by the layered hexagonal structure, in meV per formula unit", "methods_and_checks": ["DFT, from structures that the learned potential PET-MAD proposed. Each semilocal functional has its own relaxations, and any other method is a single point on those of r²SCAN+rVV10. A film is a bulk cell, strained from its own composition's stress-free wurtzite phase. A barrier is its top over the starting state, so it leaves out the larger climb from any lower structure on the way. Barriers have no measured values. The nearest checks against measurements follow, for r²SCAN+rVV10. The steepest slope of a uniform reversal's energy against its polarisation, in stress-free cells, against alloy films' coercive fields: 4.0 times as large on 9 values (mark 50%). This missed our marks. In clamped AlScN it's 6 times. Films switch by nuclei and moving walls. That slope's relative changes, against those of coercive fields: the changes are 39% off; 12 of 14 go the right way. This met our marks."], "members": [{"member": "n = 0 (Ga48N48)", "r²SCAN+rVV10": 705.4, "r²SCAN": 683.9, "PBEsol": 672.4, "LDA": 710.8, "HSE06": 693.9, "RPA@r²SCAN": 721.7}, {"member": "n = 4 (Ga40Ca4Ti4N48)", "r²SCAN+rVV10": 567.9, "r²SCAN": 555.3, "PBEsol": 534.0, "LDA": 560.9, "HSE06": 567.5}, {"member": "n = 8 (Ga32Ca8Ti8N48)", "r²SCAN+rVV10": 477.1, "r²SCAN": 468.0, "PBEsol": 448.0, "LDA": 466.3, "HSE06": 481.1}], "agreement": {"margin": 2.0, "all methods": {"on_each_member's_sign": {"agree": 3, "disagree": 0}, "on_each_pair's_order": {"agree": 3, "disagree": 0}}, "r²SCAN against r²SCAN+rVV10": {"on_each_member's_sign": {"agree": 3, "disagree": 0}, "on_each_pair's_order": {"agree": 3, "disagree": 0}, "mean_difference": -14.4, "mean_absolute_difference_as_percent_of_the_mean_size": 2.5, "mean_absolute_difference_in_changes_between_members_as_percent_of_their_mean_size": 5.4}, "PBEsol against r²SCAN+rVV10": {"on_each_member's_sign": {"agree": 3, "disagree": 0}, "on_each_pair's_order": {"agree": 3, "disagree": 0}, "mean_difference": -32.0, "mean_absolute_difference_as_percent_of_the_mean_size": 5.5, "mean_absolute_difference_in_changes_between_members_as_percent_of_their_mean_size": 2.1}, "LDA against r²SCAN+rVV10": {"on_each_member's_sign": {"agree": 3, "disagree": 0}, "on_each_pair's_order": {"agree": 3, "disagree": 0}, "mean_difference": -4.13, "mean_absolute_difference_as_percent_of_the_mean_size": 1.3, "mean_absolute_difference_in_changes_between_members_as_percent_of_their_mean_size": 7.1}, "HSE06 against r²SCAN+rVV10": {"on_each_member's_sign": {"agree": 3, "disagree": 0}, "on_each_pair's_order": {"agree": 3, "disagree": 0}, "mean_difference": -2.63, "mean_absolute_difference_as_percent_of_the_mean_size": 0.9, "mean_absolute_difference_in_changes_between_members_as_percent_of_their_mean_size": 6.8}}}, {"quantity": "the barrier on the lowest free path found, in meV per formula unit", "methods_and_checks": ["DFT, from structures that the learned potential PET-MAD proposed. Each semilocal functional has its own relaxations, and any other method is a single point on those of r²SCAN+rVV10. A film is a bulk cell, strained from its own composition's stress-free wurtzite phase. A barrier is its top over the starting state, so it leaves out the larger climb from any lower structure on the way. On a free path the rows of atoms needn't reverse in step, so its barrier depends on the cell's size. The main method is r²SCAN+rVV10. The other methods have only the saddle that is highest in the main one. Barriers have no measured values. The nearest checks against measurements follow, for r²SCAN+rVV10. The steepest slope of a uniform reversal's energy against its polarisation, in stress-free cells, against alloy films' coercive fields: 4.0 times as large on 9 values (mark 50%). This missed our marks. In clamped AlScN it's 6 times. Films switch by nuclei and moving walls. That slope's relative changes, against those of coercive fields: the changes are 39% off; 12 of 14 go the right way. This met our marks."], "members": [{"member": "n = 0 (Ga48N48)", "r²SCAN+rVV10": 141.5, "r²SCAN": 133.8, "PBEsol": 132.8, "LDA": 142.3, "HSE06": 131.4}, {"member": "n = 4 (Ga40Ca4Ti4N48)", "r²SCAN+rVV10": 102.3, "r²SCAN": 97.0, "PBEsol": 95.0, "LDA": 101.4, "HSE06": 94.9}, {"member": "n = 8 (Ga32Ca8Ti8N48)", "r²SCAN+rVV10": 81.2, "r²SCAN": 77.6, "PBEsol": 74.7, "LDA": 80.0, "HSE06": 76.1}], "agreement": {"margin": 2.0, "all methods": {"on_each_member's_sign": {"agree": 3, "disagree": 0}, "on_each_pair's_order": {"agree": 3, "disagree": 0}}, "r²SCAN against r²SCAN+rVV10": {"on_each_member's_sign": {"agree": 3, "disagree": 0}, "on_each_pair's_order": {"agree": 3, "disagree": 0}, "mean_difference": -5.53, "mean_absolute_difference_as_percent_of_the_mean_size": 5.1, "mean_absolute_difference_in_changes_between_members_as_percent_of_their_mean_size": 6.8}, "PBEsol against r²SCAN+rVV10": {"on_each_member's_sign": {"agree": 3, "disagree": 0}, "on_each_pair's_order": {"agree": 3, "disagree": 0}, "mean_difference": -7.5, "mean_absolute_difference_as_percent_of_the_mean_size": 6.9, "mean_absolute_difference_in_changes_between_members_as_percent_of_their_mean_size": 3.6}, "LDA against r²SCAN+rVV10": {"on_each_member's_sign": {"agree": 3, "disagree": 0}, "on_each_pair's_order": {"agree": 3, "disagree": 0}, "mean_difference": -0.433, "mean_absolute_difference_as_percent_of_the_mean_size": 0.9, "mean_absolute_difference_in_changes_between_members_as_percent_of_their_mean_size": 3.3}, "HSE06 against r²SCAN+rVV10": {"on_each_member's_sign": {"agree": 3, "disagree": 0}, "on_each_pair's_order": {"agree": 3, "disagree": 0}, "mean_difference": -7.53, "mean_absolute_difference_as_percent_of_the_mean_size": 7.0, "mean_absolute_difference_in_changes_between_members_as_percent_of_their_mean_size": 8.3}}}, {"quantity": "the polarisation that reverses by the layered hexagonal structure, in μC/cm²", "methods_and_checks": ["DFT, from structures that the learned potential PET-MAD proposed. Each semilocal functional has its own relaxations, and any other method is a single point on those of r²SCAN+rVV10. A film is a bulk cell, strained from its own composition's stress-free wurtzite phase. The nearest checks against measurements follow, for r²SCAN+rVV10. The polarisation, against the remanent one of AlScN, AlBN, AlYN, AlGdN, GaScN and ZnMgO films: 7% off on 15 values (mark 10%); the changes are 37% off; 6 of 6 go the right way. This met our marks."], "members": [{"member": "n = 0 (Ga48N48)", "r²SCAN+rVV10": 142.6, "r²SCAN": 142.0, "PBEsol": 141.9, "LDA": 145.2}, {"member": "n = 4 (Ga40Ca4Ti4N48)", "r²SCAN+rVV10": 136.1, "r²SCAN": 135.4, "PBEsol": 135.8, "LDA": 138.6}, {"member": "n = 8 (Ga32Ca8Ti8N48)", "r²SCAN+rVV10": 129.5, "r²SCAN": 128.8, "PBEsol": 129.4, "LDA": 132.0}], "agreement": {"margin": 0.3, "all methods": {"on_each_member's_sign": {"agree": 3, "disagree": 0}, "on_each_pair's_order": {"agree": 3, "disagree": 0}}, "r²SCAN against r²SCAN+rVV10": {"on_each_member's_sign": {"agree": 3, "disagree": 0}, "on_each_pair's_order": {"agree": 3, "disagree": 0}, "mean_difference": -0.667, "mean_absolute_difference_as_percent_of_the_mean_size": 0.5, "mean_absolute_difference_in_changes_between_members_as_percent_of_their_mean_size": 0.8}, "PBEsol against r²SCAN+rVV10": {"on_each_member's_sign": {"agree": 3, "disagree": 0}, "on_each_pair's_order": {"agree": 3, "disagree": 0}, "mean_difference": -0.367, "mean_absolute_difference_as_percent_of_the_mean_size": 0.3, "mean_absolute_difference_in_changes_between_members_as_percent_of_their_mean_size": 4.6}, "LDA against r²SCAN+rVV10": {"on_each_member's_sign": {"agree": 3, "disagree": 0}, "on_each_pair's_order": {"agree": 3, "disagree": 0}, "mean_difference": 2.53, "mean_absolute_difference_as_percent_of_the_mean_size": 1.9, "mean_absolute_difference_in_changes_between_members_as_percent_of_their_mean_size": 0.8}}}]}